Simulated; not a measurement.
{"formula": "LiAsO3", "space_group": "R-3", "property": "spin–orbit splittings at the band edges", "method": {"name": "r²SCAN with spin–orbit coupling", "program": "dft", "known_error": "In our tests on 11 semiconductors with no atom heavier than tellurium, r²SCAN's split-off energies were typically 5% under the measured ones (in Carrier and Wei, arXiv:cond-mat/0403409), while its gaps are usually too narrow, and its spin splittings have had only one test against measurement (Sakano et al., arXiv:1205.3005)."}, "notes": ["The bands, and so the gap, were made self-consistent with spin–orbit coupling, with no atom moved.", "The crystal has an inversion, which with time reversal keeps every level twofold, so no band's spins are split.", "Coordinates of k are in the reciprocal axes of the conventional cell.", "The remaining notes are on the crystal's structure and ground state.", "The gap in r²SCAN is typically 20 to 30% too narrow, by our tests."], "caution": "The crystal's structure or ground state is in some doubt; see the notes after the results.", "values": {"r²SCAN_gap_without_the_coupling_eV": 4.6, "r²SCAN_gap_with_the_coupling_eV": 4.6, "valence_top_at": "near k = (0.1, 0.19, 0.1)", "conduction_bottom_at": "Γ", "valence_spin_splitting_meV": 0, "valence_spin_splitting_coefficient_α_eV_Å": 0, "conduction_spin_splitting_meV": 0, "conduction_spin_splitting_coefficient_α_eV_Å": 0}, "structure": {"cell": {"a": 4.814, "c": 14.187}, "sites": [["Li", "6c", 0, 0, 0.134], ["As", "6c", 0, 0, 0.3387], ["O", "18f", 0.0079, 0.3762, 0.9274]], "relaxed_in": "r²SCAN", "starting_structure": "a measured one from the Crystallography Open Database"}, "ground_state": {"method": "r²SCAN", "program": "dft", "energy_above_hull_meV_per_atom": 0, "magnetic_order": "none"}, "notes_on_the_results": {"notes": ["Without the coupling, neither edge is a threefold level that lies clear of the other bands, so no split-off energy is given.", "The remaining notes are on the crystal's structure and ground state.", "Learned potentials relaxed some other structures of this formula and put them higher, and DFT didn't calculate them, so one may still be lower."]}, "run_times": {"this_property": ["r²SCAN+SOC single point with band energies (10 atoms, 100 k-points, with a search for the band edges over many further k-points): 7 s on 16 vCPUs (AMD EPYC)."]}}